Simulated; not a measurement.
{"formula": "SrAg9Bi2", "space_group": "R-3m", "property": "optical response and colour of a metal", "method": {"name": "r²SCAN", "program": "dft", "known_error": "In our tests on 21 metals, its reflectance near 633 nm missed the measured one by 4 percentage points in the median, but by 19 to 28 in copper, TiN and AuAl₂, and in an earlier test by 38 in VN."}, "notes": ["The spectrum is that of independent particles, without local fields or spin–orbit coupling. The free electrons' damping isn't calculated, but taken as 0.1 eV. The transitions between bands are smeared by 0.1 eV, and their lifetimes, which would smooth peaks and dips, are left out.", "A reflectance is a flat surface's at normal incidence, and the colour is that of its mirror reflection in daylight. They and ε are means over polarisations. The film is free-standing and has that mean ε, and the sunlight is AM1.5G. The sphere is far smaller than the wavelength, and a value for a range is a mean over photon energy.", "r²SCAN puts the filled d bands of Ag too high, so any transitions from them begin too low, in a true metal by some tenths of an eV.", "The lowest plasmon is taken as the first energy at which ε₁ rises through zero with an ε₂ under 2, or under 5 if that zero is sharp. The strongest peak of energy loss can lie far higher. Over 8 eV ε₁ often grazes zero, so the plasmon can be many eV wide, and another zero could have counted. Its energy hasn't been tested against measurement."], "values": {"unscreened_plasma_energy_of_free_electrons_eV": 4.15, "least_unscreened_plasma_energy_over_polarisations_eV": 3.68, "polarisation_of_plasmon_and_onset": "across c", "lowest_plasmon_eV": 8.88, "interband_onset_eV": null, "reflectance_percent": {"450 nm": 52, "550 nm": 63, "633 nm": 69, "650 nm": 70}, "permittivity_at_633_nm": {"ε1": -13, "ε2": 16}, "interband_ε2": {"0.5 eV": 77, "0.75 eV": 48, "1 eV": 36, "1.25 eV": 37, "1.5 eV": 32, "2 eV": 15, "3 eV": 10, "5 eV": 4.4}, "plasmonic_quality_−ε1/ε2_at_633_nm": 0.77, "colour_CIELAB": {"L*": 84, "a*": 0, "b*": 10, "C*": 10}, "sunlight_absorbed_by_an_opaque_piece_percent": 34, "daylight_through_a_10_nm_film_percent": 30, "width_of_hyperbolic_range_eV": 0.0, "absorption_of_a_small_sphere_in_water_um2_per_um3": {"400 to 700 nm": 21, "700 to 1350 nm": 4.0}, "mean_interband_ε2_from_800_to_2500_nm": 43}, "structure": {"cell": {"a": 5.715, "c": 27.295}, "sites": [["Sr", "3a", 0, 0, 0], ["Ag", "3b", 0, 0, 0.5], ["Ag", "6c", 0, 0, 0.3337], ["Ag", "18h", 0.1651, 0.8349, 0.2494], ["Bi", "6c", 0, 0, 0.1433]], "relaxed_in": "r²SCAN", "starting_structure": "a calculated one from the Alexandria database"}, "ground_state": {"method": "r²SCAN", "program": "dft", "energy_above_hull_meV_per_atom": 106, "magnetic_order": "none"}, "notes_on_the_results": {"notes": ["The free electrons' plasma energy is 4.15 eV (4.4 across c and 3.7 along c). The plasmon is given for light polarised across c, where the crystal conducts best. With the transitions between bands, the lowest plasmon lies at 8.88 eV, where that polarisation's ε₁ rises through zero and ε₂, with the free electrons' part, is 1.5.", "For light polarised across c, the ε₂ of the transitions between bands is already over 1 at 0.3 eV, the lowest energy that is looked at, so no onset is given. A clear window, in which it stays under 1 just above the plasmon, is looked for only where the plasmon lies under 5 eV.", "At 633 nm, depending on the polarisation, it reflects 68% across c and 72% along c, a contrast of 4 points.", "The absorption of a small sphere of it in water has no strong, clear peak between 0.5 and 5 eV, but rises to 112 μm² per μm³ by 5 eV. The sphere's plasmon needs ε₁ near −3.5 and a small ε₂."]}, "run_times": {"this_property": ["r²SCAN single point with independent-particle optics (12 atoms, 256 k-points, 185 bands, k·p interpolation between the k-points): 2.7 min on 4 vCPUs (Intel Xeon)."]}}